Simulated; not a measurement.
{"formula": "Ba3Fe2Ta6O21", "space_group": "C2/c", "property": "refractive index and optical absorption", "method": {"name": "r²SCAN+U by independent particles, moved to HSE06's gap, without excitons, local fields, phonons or spin–orbit coupling", "program": "dft", "known_error": "We have no test on magnets, and in our tests on 54 other crystals with direct gaps over 1.2 eV, it missed the refractive index measured below the gap by 3% on average."}, "notes": ["In a magnet one shift for all transitions is crude, and those within an ion's own shell, which colour many such crystals, are missing.", "The onsets share the error of HSE06's gap. In our tests on 44 magnetic insulators of 3d metals, HSE06 missed the measured gap, mostly an edge of absorption, by 0.7 eV on average, and was usually too wide.", "Coordinates of k are in the reciprocal axes of the conventional cell.", "The remaining notes are on the crystal's structure and ground state.", "In our tests on oxides, the gap in r²SCAN with a U missed measured ones by 0.5 eV on average, and was about as often too wide as too narrow.", "r²SCAN+U can choose the wrong magnetic order, or give one to a crystal that really has none."], "structure": {"cell": {"a": 15.875, "b": 9.107, "c": 11.958, "beta": 90.17}, "sites": [["Ba", "4e", 0, 0.1022, 0.25], ["Ba", "8f", 0.2083, 0.3035, 0.7502], ["Fe", "8f", 0.1236, 0.3776, 0.4075], ["Ta", "8f", 0.0019, 0.2549, 0.9072], ["Ta", "8f", 0.1224, 0.3794, 0.0965], ["Ta", "8f", 0.1697, 0.0099, 0.5009], ["O", "4e", 0, 0.701, 0.25], ["O", "8f", 0.0019, 0.2939, 0.0722], ["O", "8f", 0.0833, 0.1016, 0.6003], ["O", "8f", 0.0836, 0.1016, 0.9], ["O", "8f", 0.0991, 0.4005, 0.5766], ["O", "8f", 0.1016, 0.3964, 0.9251], ["O", "8f", 0.1032, 0.3915, 0.2489], ["O", "8f", 0.1575, 0.1754, 0.0955], ["O", "8f", 0.157, 0.1708, 0.3997], ["O", "8f", 0.2414, 0.4288, 0.1012], ["O", "8f", 0.244, 0.4275, 0.3989]], "relaxed_in": "r²SCAN+U (U = 2.5 eV on Fe)", "starting_structure": "a calculated one from the Materials Project"}, "values": {"refractive_index_at_long_wavelengths": 2.08, "electronic_permittivity": 4.34, "refractive_index_at_589_nm": 2.14, "refractive_index_at_589_nm_by_polarisation": {"at 28° from a": 2.13, "along b": 2.15, "at 28° from c": 2.15}, "birefringence_at_long_wavelengths": 0.019, "birefringence_at_589_nm": 0.018, "abbe_number": 26, "onset_of_direct_absorption_at_1_per_μm_eV": 3.91, "onset_above_band_gap_eV": 0.19, "onset_of_direct_absorption_at_10_per_μm_eV": 4.59, "direct_absorption_at_589_nm_per_μm": 0, "efficiency_of_an_ideal_solar_cell_0.5_μm_thick_by_direct_absorption_percent": 0.1}, "ground_state": {"method": "r²SCAN+U", "program": "dft", "energy_above_hull_meV_per_atom": 17, "magnetic_order": "antiferromagnetic"}, "notes_on_the_results": {"notes": ["Every transition is moved up by 1.01 eV, which makes the least direct gap 3.88 eV, as in HSE06. The band gap in HSE06 is 3.72 eV, and without phonons nothing is absorbed between the two.", "The transition across r²SCAN+U's least direct gap, at the zone-boundary point k = (0.5, 0.5, 0), is weak: its Kane energy 2|p|²/m is 0.03 eV, as a mean over polarisations. The first transition at that point whose mean Kane energy is 1 eV or more lies 2.00 eV higher.", "Some polarisation reaches 1 per μm at 3.88 eV, and at 3.99 eV all of them do, a spread of 0.11 eV. The first polarisation lies at 25° from c and the last along b, 90° apart.", "Up to 11 eV, the mean ε₂, smoothed by 0.1 eV, has a peak of 5.6 at 7.1 eV."]}, "run_times": {"this_property": ["HSE06 single point with band energies (64 atoms, 9 k-points, bands at 3 k-points, spin-polarised): 2.4 min on 32 vCPUs (AMD EPYC).", "r²SCAN+U single point with independent-particle optics (64 atoms, 48 k-points, 562 bands, k·p interpolation between the k-points, spin-polarised): 14 min on 16 vCPUs (Intel Xeon).", "r²SCAN+U single point with independent-particle optics (64 atoms, 48 k-points, 1 k-point for the optics, 208 empty bands, spin-polarised): 8.3 min on 16 vCPUs (Intel Xeon).", "Together these used 7.4 vCPU-hours."]}}